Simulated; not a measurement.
{"series": "A metal's adatom takes a ligand from the terrace and desorbs (the element that it takes: Cl; the atoms of that element that it already has: 0; its other ligands, which are O atoms: 1; the atoms of that element on the cell's terrace: 6)", "what_changes": "the metal and its face", "about": "These values are gathered from the members' own records, and the series may have further members that aren't given here. A pair of members is compared in the methods that have both. The methods disagree on it if two put it in opposite orders, each by more than any stated margin, and it's otherwise too close to tell if one is within that margin. Signs are counted likewise. A percentage is null where the mean size is within the margin. Agreement between methods doesn't show that they're right.", "quantities": [{"quantity": "the barrier to the ligand's uptake, from the lowest earlier minimum, in eV", "methods_and_checks": ["Plane-wave PAW DFT on slabs in the DFT code, with no zero-point terms. A learned potential proposed the structures, r²SCAN+rVV10 converged them, and any other method is a single point on those. This sort of step hasn't been checked against measurements. In a related check of 14 measured bonds of H, O, Cl and I atoms to metals, r²SCAN+rVV10 overbound by a mean 12% (28% in the four with a halogen), where RPBE erred by 5%. RPBE has no dispersion term, so can put a state that dispersion binds, as it does a large adsorbed molecule, far too high. The methods' agreement is therefore also counted without it. Each member's path starts from just one arrangement. So a difference of several tenths of an eV, or as much as a barrier itself, may only reflect the side from which the ligand comes, or a missed path."], "members": [{"member": "Nb on Nb(110)", "note": "Its own record lists a doubt. The barrier's saddle is that of the approach across the terrace, with the new bond's atoms still 4.3 Å apart.", "r²SCAN+rVV10": 0.43, "rev-vdW-DF2": 0.35, "RPBE": 0.32}, {"member": "Ru on Ru(0001)", "note": "Its own record lists a doubt. Its path ends 0.91 eV above the lowest adsorbed product found.", "r²SCAN+rVV10": 0.01, "rev-vdW-DF2": 0.0, "RPBE": -0.01}, {"member": "Ru on Ru(10-10)", "note": "The path rises with no saddle. It counts from a form of the surface 0.37 eV below the prepared one."}, {"member": "Ta on Ta(110)", "note": "Its own record lists a doubt. The barrier's saddle is that of the approach across the terrace, with the new bond's atoms still 3.7 Å apart. Its path ends 0.37 eV above the lowest adsorbed product found. The new bond forms over another saddle than the barrier's, which r²SCAN+rVV10 puts at +0.24 eV from the surface before the step.", "r²SCAN+rVV10": 0.46, "rev-vdW-DF2": 0.39, "RPBE": 0.29}], "agreement": {"margin": 0.03, "all methods but RPBE": {"on_each_member's_sign": {"agree": 2, "disagree": 0, "too_close_to_tell": 1}, "on_each_pair's_order": {"agree": 2, "disagree": 0, "too_close_to_tell": 1}}, "all methods": {"on_each_member's_sign": {"agree": 2, "disagree": 0, "too_close_to_tell": 1}, "on_each_pair's_order": {"agree": 2, "disagree": 0, "too_close_to_tell": 1}}, "rev-vdW-DF2 against r²SCAN+rVV10": {"on_each_member's_sign": {"agree": 2, "disagree": 0, "too_close_to_tell": 1}, "on_each_pair's_order": {"agree": 2, "disagree": 0, "too_close_to_tell": 1}, "mean_difference": -0.0533, "mean_absolute_difference_as_percent_of_the_mean_size": 17.8, "mean_absolute_difference_in_changes_between_members_as_percent_of_their_mean_size": 15.6}, "RPBE against r²SCAN+rVV10": {"on_each_member's_sign": {"agree": 2, "disagree": 0, "too_close_to_tell": 1}, "on_each_pair's_order": {"agree": 2, "disagree": 0, "too_close_to_tell": 1}, "mean_difference": -0.1, "mean_absolute_difference_as_percent_of_the_mean_size": 33.3, "mean_absolute_difference_in_changes_between_members_as_percent_of_their_mean_size": 33.3}}}, {"quantity": "the reaction energy of the ligand's uptake, to the lowest adsorbed product found, in eV", "methods_and_checks": ["Plane-wave PAW DFT on slabs in the DFT code, with no zero-point terms. A learned potential proposed the structures, r²SCAN+rVV10 converged them, and any other method is a single point on those. This sort of step hasn't been checked against measurements. In a related check of 14 measured bonds of H, O, Cl and I atoms to metals, r²SCAN+rVV10 overbound by a mean 12% (28% in the four with a halogen), where RPBE erred by 5%. RPBE has no dispersion term, so can put a state that dispersion binds, as it does a large adsorbed molecule, far too high. The methods' agreement is therefore also counted without it."], "members": [{"member": "Nb on Nb(110)", "note": "Its own record lists a doubt.", "r²SCAN+rVV10": -0.14, "rev-vdW-DF2": -0.17, "RPBE": -0.08}, {"member": "Ru on Ru(0001)", "note": "Its own record lists a doubt.", "r²SCAN+rVV10": -0.94, "rev-vdW-DF2": -0.79, "RPBE": -0.63}, {"member": "Ru on Ru(10-10)", "note": "Its own record lists a doubt. It counts from a form of the surface 0.37 eV below the prepared one.", "r²SCAN+rVV10": -0.76, "rev-vdW-DF2": -0.66, "RPBE": -0.39}, {"member": "Ta on Ta(110)", "note": "Its own record lists a doubt.", "r²SCAN+rVV10": -0.28, "rev-vdW-DF2": -0.32, "RPBE": -0.76}], "agreement": {"margin": 0.03, "all methods but RPBE": {"on_each_member's_sign": {"agree": 4, "disagree": 0}, "on_each_pair's_order": {"agree": 6, "disagree": 0}}, "all methods": {"on_each_member's_sign": {"agree": 4, "disagree": 0}, "on_each_pair's_order": {"agree": 4, "disagree": 2}}, "rev-vdW-DF2 against r²SCAN+rVV10": {"on_each_member's_sign": {"agree": 4, "disagree": 0}, "on_each_pair's_order": {"agree": 6, "disagree": 0}, "mean_difference": 0.045, "mean_absolute_difference_as_percent_of_the_mean_size": 15.1, "mean_absolute_difference_in_changes_between_members_as_percent_of_their_mean_size": 24.3}, "RPBE against r²SCAN+rVV10": {"on_each_member's_sign": {"agree": 4, "disagree": 0}, "on_each_pair's_order": {"agree": 4, "disagree": 2}, "mean_difference": 0.065, "mean_absolute_difference_as_percent_of_the_mean_size": 57.5, "mean_absolute_difference_in_changes_between_members_as_percent_of_their_mean_size": 97.2}}}, {"quantity": "the desorption energy of the lowest adsorbed product found, in eV", "methods_and_checks": ["Plane-wave PAW DFT on slabs in the DFT code, with no zero-point terms. A learned potential proposed the structures, r²SCAN+rVV10 converged them, and any other method is a single point on those. This sort of step hasn't been checked against measurements. In a related check of 14 measured bonds of H, O, Cl and I atoms to metals, r²SCAN+rVV10 overbound by a mean 12% (28% in the four with a halogen), where RPBE erred by 5%. RPBE has no dispersion term, so can put a state that dispersion binds, as it does a large adsorbed molecule, far too high. The methods' agreement is therefore also counted without it."], "members": [{"member": "Nb on Nb(110)", "note": "Its own record lists a doubt.", "r²SCAN+rVV10": 5.74, "rev-vdW-DF2": 5.46, "RPBE": 3.72}, {"member": "Ru on Ru(0001)", "note": "Its own record lists a doubt.", "r²SCAN+rVV10": 5.16, "rev-vdW-DF2": 5.17, "RPBE": 3.5}, {"member": "Ru on Ru(10-10)", "note": "Its own record lists a doubt.", "r²SCAN+rVV10": 6.05, "rev-vdW-DF2": 5.99, "RPBE": 3.92}, {"member": "Ta on Ta(110)", "note": "Its own record lists a doubt.", "r²SCAN+rVV10": 6.04, "rev-vdW-DF2": 5.65, "RPBE": 4.54}], "agreement": {"margin": 0.03, "all methods but RPBE": {"on_each_member's_sign": {"agree": 4, "disagree": 0}, "on_each_pair's_order": {"agree": 5, "disagree": 0, "too_close_to_tell": 1}}, "all methods": {"on_each_member's_sign": {"agree": 4, "disagree": 0}, "on_each_pair's_order": {"agree": 5, "disagree": 1}}, "rev-vdW-DF2 against r²SCAN+rVV10": {"on_each_member's_sign": {"agree": 4, "disagree": 0}, "on_each_pair's_order": {"agree": 5, "disagree": 0, "too_close_to_tell": 1}, "mean_difference": -0.18, "mean_absolute_difference_as_percent_of_the_mean_size": 3.2, "mean_absolute_difference_in_changes_between_members_as_percent_of_their_mean_size": 47.8}, "RPBE against r²SCAN+rVV10": {"on_each_member's_sign": {"agree": 4, "disagree": 0}, "on_each_pair's_order": {"agree": 5, "disagree": 0, "too_close_to_tell": 1}, "mean_difference": -1.83, "mean_absolute_difference_as_percent_of_the_mean_size": 31.8, "mean_absolute_difference_in_changes_between_members_as_percent_of_their_mean_size": 75.8}}}, {"quantity": "the reaction energy, to the product in the gas, in eV", "methods_and_checks": ["Plane-wave PAW DFT on slabs in the DFT code, with no zero-point terms. A learned potential proposed the structures, r²SCAN+rVV10 converged them, and any other method is a single point on those. This sort of step hasn't been checked against measurements. In a related check of 14 measured bonds of H, O, Cl and I atoms to metals, r²SCAN+rVV10 overbound by a mean 12% (28% in the four with a halogen), where RPBE erred by 5%. RPBE has no dispersion term, so can put a state that dispersion binds, as it does a large adsorbed molecule, far too high. The methods' agreement is therefore also counted without it."], "members": [{"member": "Nb on Nb(110)", "note": "Its own record lists a doubt.", "r²SCAN+rVV10": 5.6, "rev-vdW-DF2": 5.28, "RPBE": 3.63}, {"member": "Ru on Ru(0001)", "note": "Its own record lists a doubt.", "r²SCAN+rVV10": 4.22, "rev-vdW-DF2": 4.38, "RPBE": 2.86}, {"member": "Ru on Ru(10-10)", "note": "Its own record lists a doubt. It counts from a form of the surface 0.37 eV below the prepared one.", "r²SCAN+rVV10": 5.29, "rev-vdW-DF2": 5.32, "RPBE": 3.53}, {"member": "Ta on Ta(110)", "note": "Its own record lists a doubt.", "r²SCAN+rVV10": 5.75, "rev-vdW-DF2": 5.32, "RPBE": 3.78}], "agreement": {"margin": 0.03, "all methods but RPBE": {"on_each_member's_sign": {"agree": 4, "disagree": 0}, "on_each_pair's_order": {"agree": 4, "disagree": 1, "too_close_to_tell": 1}}, "all methods": {"on_each_member's_sign": {"agree": 4, "disagree": 0}, "on_each_pair's_order": {"agree": 4, "disagree": 1, "too_close_to_tell": 1}}, "rev-vdW-DF2 against r²SCAN+rVV10": {"on_each_member's_sign": {"agree": 4, "disagree": 0}, "on_each_pair's_order": {"agree": 4, "disagree": 1, "too_close_to_tell": 1}, "mean_difference": -0.14, "mean_absolute_difference_as_percent_of_the_mean_size": 4.5, "mean_absolute_difference_in_changes_between_members_as_percent_of_their_mean_size": 43.3}, "RPBE against r²SCAN+rVV10": {"on_each_member's_sign": {"agree": 4, "disagree": 0}, "on_each_pair's_order": {"agree": 6, "disagree": 0}, "mean_difference": -1.77, "mean_absolute_difference_as_percent_of_the_mean_size": 33.8, "mean_absolute_difference_in_changes_between_members_as_percent_of_their_mean_size": 41.6}}}]}